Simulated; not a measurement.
{"material": "amorphous Nd₀.₉In₀.₁O₁.₅ on Ge", "family": "amorphous insulators on silicon, germanium and other cubic channels", "design": {"channel": "Ge", "host": "Nd", "guest": "In", "share": 0.1, "nitrogen": 0}, "what": "one periodic stack of amorphous Nd₀.₉In₀.₁O₁.₅ and Ge(001), with two interfaces", "formula": "In5Nd43Ge88O88", "method": "A stack is periodic, with two abrupt interfaces on Ge(001), and has no native oxide, interlayer, hydrogen or fixed charge. The insulator has just enough extra anions to take the electrons of the faces' cut bonds. The insulator was melted and quenched between the faces by the learned potential PET-MAD, with every mass set to 25 u, under restraints that keep the channel whole, its back bonds free of anions, the anions apart and the film unpolarised. Then r²SCAN relaxed it for up to about eight steps at one k-point, with the channel's inner planes held, and lined up the two sides by the potentials at their atoms. The insulator's edges are medians over 6 cells of the glass alone, which PET-MAD quenched and r²SCAN relaxed. They are from PBE0 with 1/ε∞ of exact exchange, in one snapshot of PET-MAD's zero-point and 300 K vibrations. The channel's edges are HSE06's at r²SCAN's lattice, with the valence edge raised as spin–orbit coupling raises r²SCAN's. The code is our DFT code, but for the channel's lattice and spin–orbit shift and the glass's ε∞, which are VASP's.", "check_against_measurements": {"summary": "This method failed its check, against internal photoemission from one group on 12 channels and photoemission from seven groups on silicon. Between channels, a change in the insulator's conduction edge over the channel's valence edge was 0.68 eV off (root mean square), where 0.5 was allowed and predicting no change gives 0.70. A change of insulator was 0.69 eV off for electrons, against 0.64, and 0.87 for holes, against 0.92. Without silica, both were about twice as far off as predicting no change. Against internal photoemission, the conduction edges of insulators other than silica lay 0.5 eV too low on silicon, on average, and 0.5 eV too high on germanium. Barriers for holes were 0.7 eV too high on average, and Al₂O₃'s and HfO₂'s on silicon 0.9 to 2.3 eV too high. Nine of the alloy channels weren't compared, SiGe among them. The channel's gap, which the barrier for electrons subtracts, is unchecked, as are the density, the permittivity and the bonds.", "properties": {}}, "known_limit": "Where our DFT code holds a lanthanide's 4f shell in the core, it uses pslibrary's PAW files with an added f projector. That projector was set by agreement with VASP, so a repeat in VASP isn't wholly independent.", "caveats": ["The potential feels no long-range field, and it sets where the ions near the interface end up, and so the interface's dipole. Melting eight pairs again in r²SCAN moved their mean barriers by up to 0.7 eV, and the standard errors leave that out.", "A stack has a gap if r²SCAN gives it over 0.3 eV at its one k-point. The others are averaged in, and the mean is unsound if they are the majority.", "The learned potential treated Nd as La. DFT has Nd with its 4f shell in the core, so the edges leave out any 4f levels.", "By our own rule, a cell is partly crystallised if its cations' strongest Bragg peak is over half a perfect crystal's. Glassy ones have 0.15 to 0.4 of it, and some lie between.", "The hybrid's gaps of these glasses can miss those of real films by about 2 eV either way. Silica's is 9.9 eV against a measured 8.9 (Afanas'ev and Stesmans, 2000)."], "this_stack": {"electron_barrier_ev": 2.458, "hole_barrier_ev": 1.479, "r2scan_gap_at_one_k_point_ev": 0.09}, "mean_of_all_stacks": {"electron_barrier_ev": 2.263, "hole_barrier_ev": 1.672, "percent_with_a_gap": 80.0}, "partly_crystallised": false, "strongest_bragg_peak_of_the_cations": 0.348, "mean_atom_of_the_channel_faces": {"bonds_to_insulator_anions": 2.0, "bonds_to_insulator_cations": 0.0, "bonds_along_the_face": 0.0, "share_with_under_four_bonds": 0.0}, "largest_force_left_ev_angstrom": 1.476, "quench_ps": 14.1, "structure_from_learned_potential": {"lattice_angstrom": [[11.361, 0.0, 0.0], [0.0, 11.361, 0.0], [0.0, 0.0, 34.348]], "sites_fractional": [["Ge", 0.014, 0.0112, 0.4075], ["Ge", 0.2503, 0.2098, 0.4177], ["Ge", 0.0434, 0.5051, 0.4134], ["Ge", 0.2384, 0.7417, 0.4164], ["Ge", 0.5319, 0.0176, 0.419], ["Ge", 0.7375, 0.2284, 0.4122], ["Ge", 0.5142, 0.5221, 0.41], ["Ge", 0.7351, 0.7191, 0.4174], ["Ge", 0.1478, 0.3618, 0.374], ["Ge", 0.387, 0.1125, 0.3731], ["Ge", 0.1268, 0.8676, 0.3708], ["Ge", 0.378, 0.6379, 0.3719], ["Ge", 0.6278, 0.3752, 0.3733], ["Ge", 0.8766, 0.1268, 0.3689], ["Ge", 0.6353, 0.8732, 0.3764], ["Ge", 0.8784, 0.6075, 0.3772], ["Ge", 0.0051, 0.2554, 0.3313], ["Ge", 0.2525, 0.9973, 0.3313], ["Ge", 0.9939, 0.7437, 0.3322], ["Ge", 0.2565, 0.5025, 0.3319], ["Ge", 0.5, 0.2508, 0.3321], ["Ge", 0.7507, 0.9974, 0.3311], ["Ge", 0.5053, 0.759, 0.3319], ["Ge", 0.7525, 0.4966, 0.3317], ["Ge", 0.125, 0.125, 0.2894], ["Ge", 0.375, 0.375, 0.2894], ["Ge", 0.125, 0.625, 0.2894], ["Ge", 0.375, 0.875, 0.2894], ["Ge", 0.625, 0.125, 0.2894], ["Ge", 0.875, 0.375, 0.2894], ["Ge", 0.625, 0.625, 0.2894], ["Ge", 0.875, 0.875, 0.2894], ["Ge", 0.0, 0.0, 0.2481], ["Ge", 0.25, 0.25, 0.2481], ["Ge", 0.0, 0.5, 0.2481], ["Ge", 0.25, 0.75, 0.2481], ["Ge", 0.5, 0.0, 0.2481], ["Ge", 0.75, 0.25, 0.2481], ["Ge", 0.5, 0.5, 0.2481], ["Ge", 0.75, 0.75, 0.2481], ["Ge", 0.125, 0.375, 0.2067], ["Ge", 0.375, 0.125, 0.2067], ["Ge", 0.125, 0.875, 0.2067], ["Ge", 0.375, 0.625, 0.2067], ["Ge", 0.625, 0.375, 0.2067], ["Ge", 0.875, 0.125, 0.2067], ["Ge", 0.625, 0.875, 0.2067], ["Ge", 0.875, 0.625, 0.2067], ["Ge", 0.0, 0.25, 0.1654], ["Ge", 0.25, 0.0, 0.1654], ["Ge", 0.0, 0.75, 0.1654], ["Ge", 0.25, 0.5, 0.1654], ["Ge", 0.5, 0.25, 0.1654], ["Ge", 0.75, 0.0, 0.1654], ["Ge", 0.5, 0.75, 0.1654], ["Ge", 0.75, 0.5, 0.1654], ["Ge", 0.125, 0.125, 0.124], ["Ge", 0.375, 0.375, 0.124], ["Ge", 0.125, 0.625, 0.124], ["Ge", 0.375, 0.875, 0.124], ["Ge", 0.625, 0.125, 0.124], ["Ge", 0.875, 0.375, 0.124], ["Ge", 0.625, 0.625, 0.124], ["Ge", 0.875, 0.875, 0.124], ["Ge", 0.0011, 0.0006, 0.0823], ["Ge", 0.2558, 0.2432, 0.0831], ["Ge", 0.0024, 0.4983, 0.083], ["Ge", 0.2446, 0.7544, 0.0806], ["Ge", 0.5042, 0.9978, 0.0821], ["Ge", 0.7435, 0.2532, 0.0823], ["Ge", 0.497, 0.5068, 0.0804], ["Ge", 0.7494, 0.7467, 0.0829], ["Ge", 0.1187, 0.3573, 0.0448], ["Ge", 0.389, 0.1294, 0.0404], ["Ge", 0.1282, 0.8872, 0.037], ["Ge", 0.3641, 0.6287, 0.038], ["Ge", 0.6304, 0.3878, 0.039], ["Ge", 0.8563, 0.1103, 0.0444], ["Ge", 0.6168, 0.8599, 0.0416], ["Ge", 0.883, 0.6311, 0.0427], ["Ge", 0.9768, 0.2377, 0.0061], ["Ge", 0.2851, 0.992, 0.9973], ["Ge", 0.9743, 0.7814, 0.0004], ["Ge", 0.2451, 0.4765, 0.004], ["Ge", 0.4877, 0.2833, 0.9981], ["Ge", 0.7469, 0.9744, 0.0008], ["Ge", 0.4801, 0.7621, 0.9954], ["Ge", 0.7878, 0.488, 0.9996], ["O", 0.4823, 0.773, 0.5938], ["O", 0.854, 0.9405, 0.7778], ["Nd", 0.7788, 0.8251, 0.7264], ["Nd", 0.7328, 0.5517, 0.6583], ["O", 0.8175, 0.3838, 0.7029], ["O", 0.2607, 0.3949, 0.5174], ["O", 0.6042, 0.4001, 0.6202], ["O", 0.9416, 0.978, 0.4504], ["Nd", 0.9059, 0.8694, 0.5084], ["O", 0.4402, 0.6939, 0.8359], ["O", 0.9883, 0.7468, 0.7195], ["Nd", 0.3211, 0.3674, 0.9137], ["O", 0.5427, 0.7027, 0.9542], ["O", 0.8306, 0.0707, 0.5231], ["O", 0.635, 0.1303, 0.4351], ["O", 0.0159, 0.7004, 0.5207], ["O", 0.0156, 0.7116, 0.958], ["O", 0.7918, 0.4934, 0.5203], ["O", 0.8561, 0.8728, 0.9813], ["Nd", 0.4855, 0.568, 0.5974], ["Nd", 0.8564, 0.2988, 0.8228], ["O", 0.3938, 0.2113, 0.8777], ["Nd", 0.1652, 0.5764, 0.5037], ["O", 0.68, 0.6351, 0.879], ["Nd", 0.9618, 0.0989, 0.7501], ["O", 0.8618, 0.0064, 0.6897], ["O", 0.3583, 0.3001, 0.793], ["Nd", 0.9539, 0.5422, 0.734], ["O", 0.1688, 0.9343, 0.6768], ["O", 0.0774, 0.4522, 0.6858], ["O", 0.2721, 0.0697, 0.953], ["O", 0.1102, 0.9954, 0.7731], ["Nd", 0.7398, 0.3468, 0.5719], ["Nd", 0.5314, 0.2217, 0.8265], ["O", 0.7051, 0.239, 0.7805], ["O", 0.6526, 0.7916, 0.7821], ["O", 0.4844, 0.9754, 0.4648], ["O", 0.7508, 0.6111, 0.7307], ["O", 0.7677, 0.9012, 0.8825], ["O", 0.3233, 0.435, 0.6116], ["O", 0.6374, 0.1195, 0.8743], ["O", 0.8035, 0.7447, 0.6558], ["O", 0.3111, 0.197, 0.4644], ["O", 0.8317, 0.3219, 0.8913], ["Nd", 0.403, 0.5039, 0.8211], ["Nd", 0.9493, 0.6202, 0.5804], ["O", 0.5823, 0.2104, 0.6979], ["O", 0.105, 0.5106, 0.5635], ["Nd", 0.2025, 0.2235, 0.8319], ["O", 0.3244, 0.1674, 0.7091], ["O", 0.7809, 0.529, 0.9508], ["In", 0.1955, 0.1116, 0.6684], ["O", 0.9078, 0.8741, 0.588], ["Nd", 0.8301, 0.0834, 0.9057], ["Nd", 0.498, 0.0587, 0.9183], ["Nd", 0.4886, 0.6989, 0.7236], ["O", 0.617, 0.4178, 0.8365], ["Nd", 0.2744, 0.9928, 0.4907], ["Nd", 0.7025, 0.612, 0.8066], ["O", 0.874, 0.4533, 0.6157], ["Nd", 0.4331, 0.2966, 0.6534], ["O", 0.8811, 0.5003, 0.7997], ["Nd", 0.6139, 0.0435, 0.5253], ["O", 0.1326, 0.2564, 0.8972], ["O", 0.0891, 0.1826, 0.6216], ["O", 0.1354, 0.5244, 0.7668], ["O", 0.1248, 0.1113, 0.4292], ["Nd", 0.3521, 0.8809, 0.8275], ["Nd", 0.9768, 0.178, 0.4877], ["Nd", 0.993, 0.8424, 0.6549], ["Nd", 0.6994, 0.9553, 0.8231], ["O", 0.6996, 0.6261, 0.5839], ["O", 0.476, 0.8864, 0.8855], ["In", 0.1662, 0.6664, 0.9215], ["O", 0.3398, 0.4195, 0.6945], ["O", 0.0893, 0.0266, 0.5211], ["Nd", 0.1785, 0.8177, 0.7408], ["Nd", 0.1771, 0.3297, 0.5728], ["O", 0.0003, 0.9626, 0.9034], ["Nd", 0.853, 0.7305, 0.904], ["O", 0.1696, 0.7729, 0.813], ["O", 0.4337, 0.4515, 0.4453], ["O", 0.5102, 0.5209, 0.5315], ["O", 0.5017, 0.0337, 0.8019], ["O", 0.3372, 0.135, 0.627], ["O", 0.8828, 0.0994, 0.8393], ["Nd", 0.0174, 0.9187, 0.832], ["Nd", 0.6949, 0.0832, 0.6604], ["O", 0.0781, 0.6826, 0.6286], ["Nd", 0.9535, 0.3068, 0.6576], ["O", 0.2609, 0.7924, 0.4637], ["O", 0.9916, 0.2616, 0.5459], ["Nd", 0.3952, 0.9527, 0.6028], ["O", 0.3607, 0.3769, 0.9889], ["O", 0.7906, 0.7472, 0.4635], ["O", 0.5306, 0.5362, 0.7657], ["O", 0.816, 0.2812, 0.453], ["O", 0.5973, 0.2407, 0.5346], ["O", 0.0219, 0.4492, 0.462], ["Nd", 0.6542, 0.6502, 0.5137], ["In", 0.1348, 0.0761, 0.913], ["Nd", 0.4614, 0.0391, 0.7349], ["O", 0.6135, 0.6243, 0.4349], ["O", 0.3975, 0.0099, 0.5409], ["O", 0.4551, 0.5113, 0.8957], ["O", 0.8151, 0.1911, 0.6157], ["O", 0.5448, 0.6155, 0.6649], ["O", 0.0415, 0.2631, 0.7912], ["In", 0.8333, 0.4659, 0.4632], ["O", 0.2335, 0.4399, 0.8539], ["Nd", 0.2229, 0.564, 0.6588], ["O", 0.3963, 0.89, 0.9804], ["Nd", 0.9895, 0.3937, 0.9251], ["Nd", 0.4463, 0.3461, 0.5011], ["Nd", 0.959, 0.0802, 0.5801], ["Nd", 0.2114, 0.3406, 0.7367], ["Nd", 0.6441, 0.3703, 0.7365], ["O", 0.2049, 0.0244, 0.8567], ["O", 0.5941, 0.0109, 0.6015], ["O", 0.5981, 0.9254, 0.6986], ["O", 0.1798, 0.4921, 0.9575], ["Nd", 0.6922, 0.8207, 0.6023], ["O", 0.5252, 0.2706, 0.9489], ["O", 0.2986, 0.689, 0.7036], ["O", 0.9196, 0.7345, 0.8408], ["Nd", 0.0726, 0.5898, 0.8281], ["O", 0.893, 0.3686, 0.9919], ["O", 0.0036, 0.1822, 0.9597], ["O", 0.1427, 0.6188, 0.4293], ["In", 0.5071, 0.7039, 0.8933], ["O", 0.6831, 0.0422, 0.9606], ["O", 0.7017, 0.8439, 0.5336], ["O", 0.0121, 0.5675, 0.8945], ["O", 0.0743, 0.2055, 0.7051], ["Nd", 0.6486, 0.4383, 0.9032], ["O", 0.3747, 0.866, 0.7566]]}, "structure_after_r2scan": {"lattice_angstrom": [[11.361, 0.0, 0.0], [0.0, 11.361, 0.0], [0.0, 0.0, 34.348]], "sites_fractional": [["Ge", 0.0032, 0.0055, 0.4098], ["Ge", 0.2367, 0.2097, 0.4194], ["Ge", 0.0364, 0.5211, 0.4138], ["Ge", 0.2347, 0.7441, 0.4169], ["Ge", 0.5303, 0.0273, 0.4213], ["Ge", 0.7355, 0.2411, 0.4101], ["Ge", 0.516, 0.5037, 0.409], ["Ge", 0.7393, 0.7082, 0.4193], ["Ge", 0.1387, 0.368, 0.3769], ["Ge", 0.3803, 0.1155, 0.3749], ["Ge", 0.1236, 0.8695, 0.3716], ["Ge", 0.379, 0.6348, 0.3749], ["Ge", 0.6239, 0.3714, 0.3676], ["Ge", 0.8757, 0.1283, 0.3701], ["Ge", 0.6301, 0.8719, 0.3805], ["Ge", 0.8816, 0.6206, 0.3731], ["Ge", 0.0045, 0.2552, 0.3318], ["Ge", 0.2516, 0.9973, 0.3316], ["Ge", 0.9983, 0.749, 0.3303], ["Ge", 0.2555, 0.5015, 0.3333], ["Ge", 0.4943, 0.2447, 0.3304], ["Ge", 0.7495, 0.9955, 0.3326], ["Ge", 0.5042, 0.756, 0.333], ["Ge", 0.7538, 0.4991, 0.3302], ["Ge", 0.125, 0.125, 0.2894], ["Ge", 0.375, 0.375, 0.2894], ["Ge", 0.125, 0.625, 0.2894], ["Ge", 0.375, 0.875, 0.2894], ["Ge", 0.625, 0.125, 0.2894], ["Ge", 0.875, 0.375, 0.2894], ["Ge", 0.625, 0.625, 0.2894], ["Ge", 0.875, 0.875, 0.2894], ["Ge", 0.0, 0.0, 0.2481], ["Ge", 0.25, 0.25, 0.2481], ["Ge", 0.0, 0.5, 0.2481], ["Ge", 0.25, 0.75, 0.2481], ["Ge", 0.5, 0.0, 0.2481], ["Ge", 0.75, 0.25, 0.2481], ["Ge", 0.5, 0.5, 0.2481], ["Ge", 0.75, 0.75, 0.2481], ["Ge", 0.125, 0.375, 0.2067], ["Ge", 0.375, 0.125, 0.2067], ["Ge", 0.125, 0.875, 0.2067], ["Ge", 0.375, 0.625, 0.2067], ["Ge", 0.625, 0.375, 0.2067], ["Ge", 0.875, 0.125, 0.2067], ["Ge", 0.625, 0.875, 0.2067], ["Ge", 0.875, 0.625, 0.2067], ["Ge", 0.0, 0.25, 0.1654], ["Ge", 0.25, 0.0, 0.1654], ["Ge", 0.0, 0.75, 0.1654], ["Ge", 0.25, 0.5, 0.1654], ["Ge", 0.5, 0.25, 0.1654], ["Ge", 0.75, 0.0, 0.1654], ["Ge", 0.5, 0.75, 0.1654], ["Ge", 0.75, 0.5, 0.1654], ["Ge", 0.125, 0.125, 0.124], ["Ge", 0.375, 0.375, 0.124], ["Ge", 0.125, 0.625, 0.124], ["Ge", 0.375, 0.875, 0.124], ["Ge", 0.625, 0.125, 0.124], ["Ge", 0.875, 0.375, 0.124], ["Ge", 0.625, 0.625, 0.124], ["Ge", 0.875, 0.875, 0.124], ["Ge", 0.9997, 0.0013, 0.0818], ["Ge", 0.2552, 0.2449, 0.0829], ["Ge", 0.001, 0.4995, 0.0824], ["Ge", 0.2443, 0.7543, 0.0803], ["Ge", 0.5038, 0.9989, 0.0819], ["Ge", 0.7436, 0.2523, 0.0817], ["Ge", 0.4969, 0.5065, 0.0802], ["Ge", 0.7513, 0.7463, 0.0819], ["Ge", 0.1166, 0.3575, 0.0439], ["Ge", 0.389, 0.1321, 0.0397], ["Ge", 0.1267, 0.8877, 0.0361], ["Ge", 0.3646, 0.6293, 0.0369], ["Ge", 0.6291, 0.3871, 0.0381], ["Ge", 0.8562, 0.1101, 0.0424], ["Ge", 0.6186, 0.8629, 0.0406], ["Ge", 0.8846, 0.6307, 0.0395], ["Ge", 0.9742, 0.2414, 0.0044], ["Ge", 0.2834, 0.9965, 0.9973], ["Ge", 0.9801, 0.7806, 0.9959], ["Ge", 0.2448, 0.4744, 0.0034], ["Ge", 0.4852, 0.2859, 0.9963], ["Ge", 0.7491, 0.9721, 0.9977], ["Ge", 0.4789, 0.7677, 0.9945], ["Ge", 0.7844, 0.4873, 0.9978], ["O", 0.4616, 0.7957, 0.5953], ["O", 0.8489, 0.9444, 0.778], ["Nd", 0.7558, 0.8456, 0.7265], ["Nd", 0.6996, 0.5731, 0.6645], ["O", 0.7846, 0.4078, 0.7069], ["O", 0.2446, 0.405, 0.5244], ["O", 0.5637, 0.4249, 0.6297], ["O", 0.9207, 0.9648, 0.4498], ["Nd", 0.8995, 0.8764, 0.5164], ["O", 0.4352, 0.7002, 0.8349], ["O", 0.9642, 0.7636, 0.7199], ["Nd", 0.3138, 0.3616, 0.913], ["O", 0.5361, 0.7098, 0.9522], ["O", 0.8121, 0.0814, 0.5231], ["O", 0.6375, 0.139, 0.4326], ["O", 0.9871, 0.7013, 0.5297], ["O", 0.0279, 0.7259, 0.9509], ["O", 0.7655, 0.4998, 0.5269], ["O", 0.8554, 0.8661, 0.9785], ["Nd", 0.4546, 0.5905, 0.6042], ["Nd", 0.8361, 0.3126, 0.8219], ["O", 0.3822, 0.2048, 0.88], ["Nd", 0.1138, 0.5556, 0.5117], ["O", 0.673, 0.6397, 0.8776], ["Nd", 0.9452, 0.1105, 0.7541], ["O", 0.8349, 0.0262, 0.6916], ["O", 0.3277, 0.3116, 0.8003], ["Nd", 0.9247, 0.5632, 0.7347], ["O", 0.1298, 0.9569, 0.6834], ["O", 0.0448, 0.4625, 0.6897], ["O", 0.2661, 0.0734, 0.953], ["O", 0.1053, 0.0289, 0.7806], ["Nd", 0.689, 0.3775, 0.5804], ["Nd", 0.5087, 0.2248, 0.828], ["O", 0.6921, 0.2302, 0.7832], ["O", 0.6326, 0.8152, 0.7823], ["O", 0.4848, 0.9947, 0.4678], ["O", 0.7261, 0.6382, 0.7325], ["O", 0.7543, 0.9078, 0.8774], ["O", 0.2945, 0.4603, 0.6185], ["O", 0.6241, 0.124, 0.8724], ["O", 0.7818, 0.7603, 0.6563], ["O", 0.2955, 0.2038, 0.466], ["O", 0.8162, 0.3177, 0.8901], ["Nd", 0.3963, 0.5075, 0.8251], ["Nd", 0.9231, 0.6246, 0.5894], ["O", 0.5543, 0.2276, 0.7016], ["O", 0.0604, 0.4945, 0.5704], ["Nd", 0.1785, 0.2009, 0.828], ["O", 0.2981, 0.1835, 0.7103], ["O", 0.765, 0.5292, 0.9498], ["In", 0.1648, 0.1312, 0.6704], ["O", 0.887, 0.9067, 0.5911], ["Nd", 0.815, 0.0897, 0.9014], ["Nd", 0.4893, 0.0627, 0.9172], ["Nd", 0.4532, 0.7076, 0.7268], ["O", 0.6005, 0.4183, 0.8335], ["Nd", 0.2599, 0.0041, 0.4915], ["Nd", 0.6761, 0.6291, 0.8028], ["O", 0.8341, 0.4703, 0.6227], ["Nd", 0.3996, 0.3193, 0.6611], ["O", 0.8549, 0.5142, 0.7989], ["Nd", 0.5993, 0.0556, 0.5282], ["O", 0.1242, 0.2585, 0.893], ["O", 0.051, 0.2029, 0.6251], ["O", 0.1045, 0.5366, 0.7669], ["O", 0.1117, 0.11, 0.4313], ["Nd", 0.3395, 0.8859, 0.8253], ["Nd", 0.9568, 0.1668, 0.488], ["Nd", 0.9675, 0.8602, 0.6561], ["Nd", 0.6883, 0.9788, 0.8189], ["O", 0.6721, 0.6365, 0.5887], ["O", 0.4543, 0.8937, 0.885], ["In", 0.1416, 0.6205, 0.9155], ["O", 0.3107, 0.4415, 0.702], ["O", 0.0692, 0.0091, 0.5153], ["Nd", 0.153, 0.837, 0.7411], ["Nd", 0.1654, 0.3284, 0.5805], ["O", 0.9845, 0.9736, 0.9021], ["Nd", 0.8406, 0.7414, 0.9017], ["O", 0.1551, 0.7831, 0.8119], ["O", 0.4483, 0.4319, 0.4463], ["O", 0.4961, 0.5234, 0.5399], ["O", 0.4811, 0.0463, 0.8006], ["O", 0.3023, 0.1664, 0.6264], ["O", 0.8742, 0.1095, 0.8364], ["Nd", 0.0027, 0.9277, 0.833], ["Nd", 0.6702, 0.1028, 0.664], ["O", 0.0537, 0.6978, 0.6321], ["Nd", 0.9185, 0.3249, 0.662], ["O", 0.266, 0.8216, 0.4585], ["O", 0.0082, 0.2475, 0.5425], ["Nd", 0.3893, 0.9836, 0.6031], ["O", 0.3553, 0.3748, 0.9853], ["O", 0.797, 0.6951, 0.4672], ["O", 0.5129, 0.545, 0.7675], ["O", 0.8058, 0.3121, 0.4496], ["O", 0.5748, 0.2521, 0.5379], ["O", 0.9877, 0.4751, 0.461], ["Nd", 0.6361, 0.6573, 0.5235], ["In", 0.1271, 0.078, 0.9131], ["Nd", 0.4365, 0.0517, 0.7349], ["O", 0.6452, 0.5772, 0.4313], ["O", 0.3836, 0.0274, 0.5414], ["O", 0.4473, 0.5017, 0.8945], ["O", 0.7803, 0.2192, 0.6173], ["O", 0.5155, 0.6489, 0.6676], ["O", 0.0218, 0.2791, 0.7934], ["In", 0.8064, 0.488, 0.4708], ["O", 0.2142, 0.4879, 0.8635], ["Nd", 0.19, 0.5759, 0.6646], ["O", 0.3917, 0.8933, 0.9798], ["Nd", 0.9761, 0.3778, 0.9216], ["Nd", 0.4286, 0.3589, 0.507], ["Nd", 0.9173, 0.1118, 0.5833], ["Nd", 0.1733, 0.3566, 0.7398], ["Nd", 0.6239, 0.3725, 0.7424], ["O", 0.1968, 0.0171, 0.8587], ["O", 0.5838, 0.0285, 0.6029], ["O", 0.5751, 0.9504, 0.6985], ["O", 0.1731, 0.486, 0.9568], ["Nd", 0.6695, 0.836, 0.6048], ["O", 0.5221, 0.2695, 0.9474], ["O", 0.2653, 0.7078, 0.7063], ["O", 0.9192, 0.7443, 0.843], ["Nd", 0.054, 0.6015, 0.8258], ["O", 0.8933, 0.3721, 0.9882], ["O", 0.0007, 0.1859, 0.9576], ["O", 0.1413, 0.624, 0.4338], ["In", 0.5083, 0.7197, 0.891], ["O", 0.6825, 0.038, 0.9577], ["O", 0.6902, 0.8515, 0.5359], ["O", 0.9832, 0.5598, 0.8935], ["O", 0.0434, 0.2219, 0.7082], ["Nd", 0.641, 0.4463, 0.9003], ["O", 0.3526, 0.8792, 0.7564]]}, "definitions": "The barrier for holes is the channel's valence edge less the insulator's, and that for electrons is the insulator's conduction edge less the channel's. By our own rule, the glass's valence edge passes over one filled level for every 20 anions, which in oxides usually puts it 0.2 to 0.7 eV under the highest, and with nitrogen can put it further. Its conduction edge passes over up to as many empty levels that are spread over fewer than ten atoms.", "run_times": ["r²SCAN and HSE06 on the channel's crystal in our DFT code (8 atoms): 44 s on 16 vCPUs (Intel Xeon).", "melt, quench and vibrations of the glass with PET-MAD, 6 runs (95 atoms): 1,326 to 1,377 s each on 4 vCPUs (AMD EPYC).", "r²SCAN relaxation of the glass in our DFT code, 6 runs (95 atoms): 189 to 937 s each on 16 vCPUs (AMD EPYC).", "levels of the glass in our DFT code, once with HSE06 and twice with dielectric-dependent PBE0, 6 runs (95 atoms): 258 to 744 s each on 16 vCPUs (AMD EPYC, Intel Xeon).", "melt and quench of the insulator on the channel with PET-MAD, 10 runs (224 atoms): 914 to 1,237 s each on 16 vCPUs (AMD EPYC, Intel Xeon).", "r²SCAN relaxation of the stack in our DFT code, 10 runs (224 atoms): 381 to 754 s each on 16 vCPUs (AMD EPYC, Intel Xeon)."]}